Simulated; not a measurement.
{"formula": "In7AlP8", "space_group": "F-43m", "property": "piezoelectric response", "method": {"name": "r²SCAN+rVV10, from the Berry phases and stresses of strained cells, the Born charges and the vibrations at Γ, at 0 K, with the response to a field in r²SCAN", "program": "dft", "known_error": "In our tests of r²SCAN on three crystals like wurtzite, d₃₃ was 2 to 20% from the measured one, and a soft crystal's coefficients, or those whose electrons' and atoms' parts largely cancel, can be much further off."}, "notes": ["The coefficients are the independent ones of one domain, in Voigt's notation, with x along a and y in the plane of a and b. e is for a held strain, and d for a free crystal.", "The remaining notes are on the crystal's structure and ground state.", "The gap in r²SCAN+rVV10 is typically 20 to 30% too narrow, by our tests."], "caution": "Some of these results are doubtful; see the notes after them.", "values": {"largest_longitudinal_e_C_per_m2": 0.05, "largest_longitudinal_d_pC_per_N": 0.5, "largest_shear_d_pC_per_N": 0.9, "size_of_hydrostatic_d_pC_per_N": 0.0, "largest_longitudinal_g_mV_m_per_N": 5.0, "largest_thickness_coupling_k2_percent": 0.0, "largest_shear_thickness_coupling_k2_percent": 0.0, "largest_clamped_film_e31f_C_per_m2": 0.04, "largest_harvesting_figure_GPa": 0.0, "e_C_per_m2": {"e14": -0.04}, "d_pC_per_N": {"d14": -0.9}, "elastic_constants_GPa": {"C11": 104, "C12": 58.1, "C44": 47.6}}, "structure": {"cell": {"a": 11.663}, "sites": [["In", "4a", 0, 0, 0], ["In", "24g", 0.0006, 0.25, 0.25], ["Al", "4b", 0.5, 0.5, 0.5], ["P", "16e", 0.3806, 0.3806, 0.3806], ["P", "16e", 0.875, 0.875, 0.875]], "relaxed_in": "r²SCAN+rVV10", "starting_structure": "an ordered model of a disordered alloy, made by putting other elements into a structure from the Materials Project or the Crystallography Open Database and relaxing it with the learned potential PET-OMat"}, "ground_state": {"method": "r²SCAN+rVV10", "program": "dft", "energy_above_hull_meV_per_atom": 9, "magnetic_order": "none"}, "notes_on_the_results": {"notes": ["The longitudinal e is largest in size along [111], at −0.05 C/m². Of that, +0.88 comes from the electrons with the atoms held, and −0.93 from the atoms' shifts, to which the vibration at 305 cm⁻¹ (83% P and 17% In, by kinetic energy) gives −0.62.", "A plate's most nearly longitudinal thickness vibration has a coupling k² of under 0.1%, however the plate is cut. A shear thickness vibration's k² is under 0.1% in any cut.", "In a film that its substrate holds in the plane, the transverse coefficient e₃₁,f, which is the charge on its faces for a stretch in the plane, is up to 0.04 C/m² in size, with the film's normal along [001]. The harvesting figure e₃₁,f²/ε is under 0.1 GPa.", "In size, the largest longitudinal d is 0.5 pC/N, along [111]. The largest voltage coefficient g of a plate with electrodes on its faces, which is d over the free crystal's permittivity, both along its normal, is 5.0 mV m/N, along [111]. The largest shear coefficient of any cut is 0.9 pC/N in size, with the field along [001], and the shear in the plane normal to the field. The crystal isn't polar, so an equal pressure on all sides gives no polarisation.", "No total e here reaches 0.1 C/m², and two programs' values can differ by 0.02 C/m², so e and the figures that follow from it are rough."]}, "run_times": {"this_property": ["r²SCAN+rVV10 finite-difference Γ-point phonons with their ground state (16 atoms, 4×4×4 k-mesh): 54 s on 16 vCPUs (AMD EPYC).", "r²SCAN DFPT permittivity and Born charges with their ground state (16 atoms, 4×4×4 k-mesh, 4×4×4 k-mesh for the density and further k-points of its own for the field's response): 43 s on 16 vCPUs (AMD EPYC).", "r²SCAN+rVV10 single point with Berry-phase polarisation, 3 runs (16 atoms, 4×4×4 k-mesh): 36 to 64 s each on 4 vCPUs (AMD EPYC), summing to 2.7 min.", "Together these used 37 vCPU-minutes."]}}